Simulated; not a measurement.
{"film": "CoSi2", "face": "CoSi₂(110)", "precursor": "Co(CO)3(NO)", "co_reactants": ["Si2H6"], "about": "A calculated cycle of thermal atomic layer deposition (ALD), in growth on one face of the film itself, so it says nothing of nucleation on another material. Its values are calculated, and use a measurement only where they say so. The precursor and the process may never have been tried, and volatility wasn't calculated. * marks an adsorbed species, (g) a gas and (s) a solid. Formulas show which atoms are joined, and no multiple bonds.", "caveat": "In rev-vdW-DF2's tests of this slab with Cl, CO and an adatom, a finer k-mesh than the energies' moved an energy of adsorption by up to 0.03 eV (1.8%), a wider cell (where the site was the same) by 0.02 eV (1.3%), and more held layers by 0.03 eV (1.8%), where the percentages are of those energies' mean size.", "series": ["Thermal ALD on CoSi₂(110) with Si2H6, in which the metal's precursor changes", "Thermal ALD on CoSi₂(110) from Co(CO)3(NO), in which the co-reactant changes", "Thermal ALD from Co(CO)3(NO) and Si2H6, in which the film or its face changes"], "conditions": "Co(CO)3(NO) at 10 Pa for 2 s, then Si2H6 at 100 Pa for 10 s, each followed by 5 s in vacuum.", "method": {"slab": "The slab was cut from the crystal at rev-vdW-DF2's lattice (a = 5.349 Å), and is 7.6 Å thick, with its lowest 60% of atoms held and Co and Si outermost. In rev-vdW-DF2 its surface energy is 16% above that of the lowest face that was tried, (111), at chemical potentials midway between those of the film's equilibria with its two neighbouring solids.", "dft": "Plane-wave PAW DFT in our DFT code. Each adsorbed fragment and each step was calculated alone on a slab about 11 to 14 Å wide. Learned potentials proposed poses and paths, and rev-vdW-DF2 gave the structures and the adsorbates' harmonic vibrations. r²SCAN+rVV10, optB88-vdW and RPBE are single points on those. optB88-vdW is close kin to rev-vdW-DF2, so their agreement shows little. RPBE has no dispersion, and can leave a molecule unbound on those structures, which acts as a false barrier to its landing, so its kinetics means little for bulky precursors.", "network": "The steps were listed by rule: the loss of each ligand, the scissions of small fragments, chosen transfers of H and of ligands, and the ways to volatile products. A step outside that list may be faster. A metal complex or silane that any of our cycles doses is taken only in the pose in which it lands, even where a step makes it on the face. Some have a form that is lower by 0.2 to about 2 eV, so such a step can be far too slow. No step here joins C* to C2*, which can matter. ", "rates": "Harmonic transition-state theory, on the adsorbates' own modes less a saddle's lowest, with those under 50 cm⁻¹ raised to that, and ideal gases with their full entropy. There's no tunnelling, and equivalent paths count once. Diffusion and a molecule's landing in its adsorbed state are assumed to have no barrier. An atom joins or leaves a solid, with no barrier, as a bare adatom. On a flat face a lone one usually lies well above the solid, so the last ligand may leave more easily at a real step or island. A metal atom can also do so with one of the face's O, as at a kink, and in a further run with one halogen. Either can give etching, which may or may not be real. Where DFT's layers of a compound film's own elements, or of Al or Zn, gather into islands, atoms also pass straight between those and the solids, which can speed etching as well as growth, though a step's values are a lone adatom's. Other atoms first have to leave theirs.", "simulation": "Our own mean-field rate equations, with 15 sites a nm² and nothing fitted to measurements, ran from the clean face for up to 100 cycles. Residues can go on building up for thousands, so even a growth that isn't marked as still changing may later fall, or stop. By-products never return, one with a metal, Si or B but no C or H leaves no faster than its vapour pressure in that functional allows (where it isn't also a reactant, and the calculated solids and 100 Pa of O2 can make it up; RPBE's is often many powers of ten above the others', and can give false etching), and the face keeps its structure. In a cycle, residues stay on top and block the face, and a solid that their chemical potentials favour is only noted. The precursor was also run by itself, on the steps that all its cycles on this face share, and once more with its metal's carbides, nitrides, oxides and phosphides free to grow and one atomic layer of the film within reach. Any carbon of its own can also become graphite, with no barrier, in a third such run, and in no other. In those three its own O, and its N except on a nitride, are crowded as its other fragments are. No other solid has a surface of its own, so the model can miss the growth of an oxide that ends a real window. The cycles ended sooner only where they repeated exactly, or were very slow to integrate. Any others are marked as still changing if their deposit varied by over 5% plus 0.005 atoms a nm² in the last 30, unless they swing. A swing's mean can depend on the time steps. The metal and each calculated compound of the film's two elements can grow, with no barrier to nucleation or to mixing, though a bare metal atom reaches a compound only through its pure solid, and one atomic layer of the earlier film can react in each cycle, or in the whole of a reactant's run by itself. Many windows rest on that depth. Si or B that nothing takes up stays adsorbed, so its dose limits itself by assumption. Bare foreign adatoms that are under 1e-20 a site name no solid, unless the face also holds islands of them, or bare carbon chains.", "crowding": "A fragment's binding weakens as in DFT's layers of it, or of one with the same two or more atoms other than H, and steeply beyond the densest, which a small cell can make too sharp for a large ligand. Any other, and NH3, is raised by the layer's spreading pressure times its van der Waals footprint, and if it's volatile by at most its binding. Any attraction in DFT's layers is left out, unless single atoms gather into islands. A gas with a calculated vapour pressure counts as volatile above 1e-4 Pa, a sharp switch that can itself start or stop the growth. Only this cycle's own layers lend their curves, so another cycle on this face may crowd the same fragment differently. A molecule that may lie on top of the layer takes almost no room, so one that evaporates slowly can pile up past a layer. A metal complex's saddle is raised as its reactants are, and any other by the mean of its two sides. There are no hydrogen bonds between unlike species, so NH3 and H2O are hindered too much. In 5678 of our rev-vdW-DF2 calculations of a fragment or a saddle in a layer of another, made after this rule was chosen, the mean rise was 0.52 eV, and 0.80 eV by this rule, whose mean error was 0.50 eV (77% of the rises' mean size). 40% of those layers were of O, CO, Cl or F, and 75% on pure metals. A full layer can jam, since a step's products need their whole size in it, which can give a false lack of growth. Growth can be very sensitive to those sizes: making one residue 7% smaller cut one cycle's a hundredfold, and giving fragments that differ only in H their own sizes, in place of one, moved some onsets by over 200 K, in several functionals alike. The model also assumes that H crowds only H, that bare metal atoms crowd only each other, that a co-reactant's own O, N, halogen, Si, B, Al or Zn species crowd only each other (but for O beside a halide or oxide precursor), and that all the rest crowd each other. In DFT's layers those groups do crowd each other. The assumption stands in for a real layer's defects and for reactions on top of it, so the groups' amounts can add up to more than a real face holds. One further run has a single group."}, "checks_against_measurements": ["This model missed our pass mark against published processes (70% of each outcome right, and temperatures within 50 K, better than guessing their median and 75% in order). So did an earlier version, whose cases guided its changes. It ran at its own doses, on flat faces, and is fitted to no case, but wasn't built blind to any. Growth counted, self-limited or not, at any temperature that the paper tried, unless one foreign solid stayed favoured. The figures are rev-vdW-DF2's. Its new cases are too few for a pass. Of 6 processes that grew the metal, it grew it in 3, but all of those are just old cases with one more dose. In 6 that grew an oxide or a nitride, it grew no metal, but nothing else either. For 7 precursors, its temperatures of decomposition were a mean 219 K from the published ones (42% of the absolute temperature; +162 K with its sign), or 120 K (23%; +40 K) if their carbon can become graphite, against 85 K for guessing their median. Many of the published ones are only upper bounds, and one is disputed. On the old cases, which are no test of the changes, it grew the metal in 19 of the 24 that did (RPBE in 4, and rev-vdW-DF2 in 2 if every adsorbate crowds every other), and wrongly in 3 of the 11 that didn't. It was off by 78 K (16%; +58 K) in 18 lowest reported temperatures of growth, against 47 K for guessing, and by 267 K (50%; +255 K) in 8 of decomposition, or 126 K (24%; +37 K) with graphite, against 86 K. Temperatures outside 50 to 650 °C count as those ends, and without graphite 9 of the 15 precursors didn't decompose below 650 °C. Most of the processes that grew the metal burn the ligands of Ru, Rh or Ir, and none confirms the model's growth from a chloride, or of a silicide or an aluminide.", "The model also missed our pass mark on published processes for Co, Cu, Ni, Pt, W and four nitrides, with no silicide or aluminide among them. They were listed beforehand, but the model was then changed after runs on closely related cycles, and a few weren't calculated. In rev-vdW-DF2 it grew the metal in 13 of 15 that did (7 if every adsorbate crowds every other, and 4 in RPBE), though two of those were only a Cu precursor's own decomposition. The count stayed at 13 until more of nitrogen's steps were added, which made it 14, but that came after these results had been seen, so the gain is no test. It grew the metal in just 2 of 12 more that had been set aside as poorer tests. It grew a conducting nitride in 2 of 10 that did, and only from 450 °C. Of 28 that gave an oxide, another nitride or nothing, it wrongly grew the conductor in 11 (4 with that crowding), and nothing in 14. With O₂ or O₃ as the only co-reactant, all 12 processes of Co, Cu, Ni and W really gave oxides, but it gave the metal in 7. It was off by a mean 122 K (23% of the absolute temperature; +89 K with its sign) in 11 lowest reported temperatures of growth, most of all on the nitrides, against 79 K for guessing their median. In 11 temperatures of decomposition, many only bounds and none on Cu or Ni, it was off by 264 K (51%; +264 K), or 135 K (26%; +84 K) with graphite, against 66 K. Those figures count as 650 °C the 2 that didn't grow below that, and the 7 that didn't decompose (1 with graphite).", "Against the tabulated enthalpies of 26 whole reactions of 12 precursors (halides, carbonyls and RuO₄), for each molecule of precursor, the mean absolute error was 1.57 eV (47% of the mean size) in rev-vdW-DF2, 1.59 (47%) in r²SCAN+rVV10, 1.94 (57%) in optB88-vdW and 1.76 (52%) in RPBE. Every one was too far uphill in every method, so the methods' spread doesn't show this error. VASP repeated three of them in all but RPBE, and was a further 0.05 to 0.36 eV uphill (2% to 13% of the error). In rev-vdW-DF2, 93 differences between them of over 0.3 eV (5.1 on average) were 15% off, and 95% had the right sign. So rev-vdW-DF2 missed our pass mark (0.5 eV and 15%). For 3 that burn two precursors' ligands, the mean absolute error was 5.53 eV (8.9% of the mean size) in rev-vdW-DF2, 4.46 (7.1%) in r²SCAN+rVV10, 5.67 (9.1%) in optB88-vdW and 4.88 (7.8%) in RPBE. So rev-vdW-DF2 missed our pass mark (the same).", "Against 15 barriers of small molecules on Ru, Rh, Ir and NiAl, derived from measurements (three are those of functionals that match molecular beams, one of them RPBE), the mean absolute error was 0.41 eV (46% of the mean size) in rev-vdW-DF2, 0.50 (55%) in r²SCAN+rVV10, 0.35 (39%) in optB88-vdW and 0.16 (18%) in RPBE. On average rev-vdW-DF2 put the 7 from the gas 0.56 eV (77%) too low, the 5 splittings on the surface 0.29 eV (31%) too low and the 3 recombinations 0.28 eV (22%) too high. In rev-vdW-DF2, 29 differences between them of over 0.2 eV (0.87 on average) were 58% off, and 86% had the right sign. So rev-vdW-DF2 missed our pass mark (0.2 eV and 25%, with differences under 50% off and 85% right in sign). RPBE met it. Trends between faces are barely tested. No measured case had a halogen, a precursor or a large ligand, or was on Mo or a silicide.", "Against 9 binding energies of H, O and small molecules on Ru, Rh and Ir, derived from measurements, the mean absolute error was 0.33 eV (29% of the mean size) in rev-vdW-DF2, 0.49 (43%) in r²SCAN+rVV10, 0.33 (29%) in optB88-vdW and 0.29 (25%) in RPBE. In rev-vdW-DF2, all of them were too strong. RPBE's error is mostly that of NH₃ and two alkanes, which it binds too weakly or not at all. In rev-vdW-DF2, 7 differences between them of over 0.2 eV (0.61 on average) were 25% off, and 100% had the right sign. So rev-vdW-DF2 missed our pass mark (0.2 eV and 25%, with differences under 50% off and 85% right in sign). Trends between faces are barely tested. No measured case had a halogen, a precursor or a large ligand, or was on Mo or a compound."], "this_network": {"fragments": 54, "steps": {"with a saddle": 75, "with no saddle on their lowest proposed path": 3, "dropped, since a fragment of theirs falls apart by itself": 1}, "layers": 20}, "how_steps_are_given": "Each functional's list is the reaction energy and the barrier (electronic, in eV), and log10 of the rate constant per second at 200, 300 and 400 °C. All are for the bare face, and count from reactants that lie apart, so crowding changes them. A rate is the constant times each reactant's coverage, and a landing's is for one site at its dose's pressure. The bonds and the prefactor are rev-vdW-DF2's, and the prefactor goes with the electronic barrier at 300 °C. The lists of fastest steps rank only scissions, chosen transfers and desorption, and not additions or most other reverse steps, which may be faster.", "cycle": {"simulation": "rev-vdW-DF2's at 400 °C", "outcome": "no growth of CoSi2, with solid Si3N4 favoured", "route": "A closed route for one unit of film, which doesn't run at any useful rate. It's pieced together from the commonest steps in any of that simulation's cycles, with a preference for taking up a co-reactant and for ordinary by-products.", "net": {"reaction": "Co(CO)3(NO)(g) + Si2H6(g) → CoSi2(s) + 3 CO(g) + 3 H2(g) + NO(g)", "electronic energy, and free energy at 200, 300 and 400 °C with each gas at 1 bar, in eV": {"rev-vdW-DF2": [1.96, -1.21, -1.81, -2.4], "r²SCAN+rVV10": [1.87, -1.3, -1.9, -2.49], "optB88-vdW": [2.16, -1.01, -1.61, -2.2], "RPBE": [2.15, -1.02, -1.62, -2.21]}, "agreement": "The functionals agree on the sign at 300 °C, where they differ by up to 0.29 eV, or 17% of its mean size.", "by_other_methods": {"about": "Enthalpy at 298 K, partly from measurement. The gases and the solid's free atoms are in each method, in Gaussians, with rev-vdW-DF2's vibrations. The atoms condense by their elements' measured enthalpies of sublimation (CRC Handbook, 2000), and a compound forms from its elements in rev-vdW-DF2. It has no spin–orbit coupling, whose lowering of a heavy atom would put deposition further downhill. No rate or simulation uses it. Against the tabulated enthalpies of 12 reductions of gaseous halides and oxides by H₂, the mean absolute error was 0.46 eV (20% of the mean size) in ωB97M-V, 0.55 (23%) in ωB97M(2) and 0.35 (15%) in CCSD(T). So ωB97M-V missed our pass mark (0.5 eV and 15%). On the 26 reactions by which the slabs' methods were checked, the mean absolute error was 0.72 eV (21% of the mean size) in ωB97M-V, 0.85 (25%) in ωB97M(2) and 0.32 (9.4%) in CCSD(T). On the 3 that burn ligands, the mean absolute error was 1.68 eV (2.7% of the mean size) in ωB97M-V, 1.68 (2.7%) in ωB97M(2) and 0.32 (2.1%) in CCSD(T) (on the 1 that gave a value). No scored case had Rh or Ir. The double hybrid ωB97M(2) can break down on Ni and Co complexes: it gives 4.0 eV for Ni(CO)4 → Ni + 4 CO, over twice CCSD(T)'s 1.9. No scored case had Co.", "enthalpy_at_25_°C_eV": {"ωB97M-V": -1.4, "ωB97M(2)": 2.3}}}, "doses": [{"dose": "Co(CO)3(NO)", "sum": "Co(CO)3(NO)(g) + 2 Si* → CoSi2(s) + 3 CO(g) + NO(g)", "steps": [{"step": "Co(CO)3(NO)(g) → Co(CO)3(NO)*", "rev-vdW-DF2": [-2.38, 0.0, 3.8, 3.7, 3.7], "r²SCAN+rVV10": [-2.78, 0.0, 3.8, 3.7, 3.7], "optB88-vdW": [-2.38, 0.0, 3.8, 3.7, 3.7], "RPBE": [-0.88, 0.0, 3.8, 3.7, 3.7]}, {"step": "Co(CO)3(NO)* → Co(CO)3* + NO*", "rev-vdW-DF2": [-0.41, 0.0, 12.5, 12.5, 12.5], "r²SCAN+rVV10": [-0.42, 0.04, 12.1, 12.1, 12.2], "optB88-vdW": [-0.39, 0.0, 12.7, 12.6, 12.6], "RPBE": [-0.86, 0.0, 13.0, 13.1, 13.0], "bonds_at_the_saddle": "Co–O 2.60 Å", "log10_prefactor": 12.5}, {"step": "Co(CO)3* → Co(CO)2* + CO*", "rev-vdW-DF2": [-0.3, 0.31, 9.8, 10.4, 10.8], "r²SCAN+rVV10": [-0.3, 0.44, 8.4, 9.2, 9.7], "optB88-vdW": [-0.36, 0.28, 10.1, 10.6, 10.9], "RPBE": [-0.39, 0.3, 9.9, 10.4, 10.8], "bonds_at_the_saddle": "Co–C 2.16 Å", "log10_prefactor": 13.1}, {"step": "Co(CO)2* → Co(CO)* + CO*", "note": "Its lowest proposed path had no saddle. Any further barrier is the height of a pose on that path over the lowest one.", "rev-vdW-DF2": [-1.37, 0.12, 12.2, 12.5, 12.7], "r²SCAN+rVV10": [-1.51, 0.19, 11.4, 11.8, 12.1], "optB88-vdW": [-1.23, 0.22, 11.1, 11.6, 11.9], "RPBE": [-1.32, 0.22, 11.1, 11.6, 12.0], "log10_prefactor": 13.5}, {"step": "Co(CO)* → Co* + CO*", "rev-vdW-DF2": [-0.18, 6.8, 7.8, 8.5], "r²SCAN+rVV10": [-0.1, 0.66, 5.8, 7.0, 7.8], "optB88-vdW": [-0.23, 0.59, 6.5, 7.6, 8.3], "RPBE": [-0.23, 0.62, 6.2, 7.3, 8.1], "bonds_at_the_saddle": "Co–C 2.11 Å", "log10_prefactor": 12.7}, {"step": "CO* → CO(g)", "times": "3", "rev-vdW-DF2": [1.72, 1.72, -1.8, 1.2, 3.3], "r²SCAN+rVV10": [1.85, 1.85, -3.2, 0.1, 2.4], "optB88-vdW": [1.71, 1.71, -1.7, 1.3, 3.4], "RPBE": [1.39, 1.39, 1.7, 4.1, 5.8], "log10_prefactor": 16.3}, {"step": "NO* → NO(g)", "rev-vdW-DF2": [2.17, 2.17, -6.2, -2.4, 0.3], "r²SCAN+rVV10": [2.12, 2.12, -5.7, -2.0, 0.6], "optB88-vdW": [2.15, 2.15, -6.0, -2.2, 0.4], "RPBE": [1.78, 1.78, -2.1, 1.0, 3.2], "log10_prefactor": 16.7}, {"step": "Co* → Co(s)", "reaction_energy_eV": {"rev-vdW-DF2": 1.18, "r²SCAN+rVV10": 1.08, "optB88-vdW": 1.07, "RPBE": 1.26}}, {"step": "1/2 Co(s) + Si* → 1/2 CoSi2(s)", "times": "2", "reaction_energy_eV": {"rev-vdW-DF2": -0.68, "r²SCAN+rVV10": -0.55, "optB88-vdW": -0.61}}]}, {"dose": "Si2H6", "sum": "Si2H6(g) → 3 H2(g) + 2 Si*", "steps": [{"step": "Si2H6(g) → 2 SiH2* + 2 H*", "note": "No minimum was found for Si2H6*, whose pieces stand for it.", "rev-vdW-DF2": [-2.1, 0.0, 5.0, 5.0, 4.9], "r²SCAN+rVV10": [-2.85, 0.0, 5.0, 5.0, 4.9], "optB88-vdW": [-1.72, 0.0, 5.0, 5.0, 4.9], "RPBE": [-1.16, 0.0, 5.0, 5.0, 4.9]}, {"step": "SiH2* → SiH* + H*", "times": "2", "rev-vdW-DF2": [-0.36, 0.02, 12.9, 12.9, 12.9], "r²SCAN+rVV10": [-0.53, 0.0, 13.0, 13.1, 13.1], "optB88-vdW": [-0.28, 0.09, 12.2, 12.3, 12.4], "RPBE": [-0.4, 0.0, 13.0, 13.1, 13.1], "bonds_at_the_saddle": "Si–H 2.02 Å", "log10_prefactor": 13.1}, {"step": "SiH* → Si* + H*", "times": "2", "rev-vdW-DF2": [0.36, 0.63, 7.0, 8.1, 8.9], "r²SCAN+rVV10": [0.41, 0.77, 5.5, 6.9, 7.9], "optB88-vdW": [0.27, 7.8, 8.8, 9.5], "RPBE": [0.41, 0.68, 6.4, 7.7, 8.5], "bonds_at_the_saddle": "Si–H 2.20 Å", "log10_prefactor": 13.7}, {"step": "2 H* → H2*", "times": "3", "rev-vdW-DF2": [0.13, 0.34, 10.7, 11.4, 11.8], "r²SCAN+rVV10": [0.29, 0.49, 9.2, 10.1, 10.7], "optB88-vdW": [0.09, 0.34, 10.7, 11.4, 11.8], "RPBE": [0.07, 0.31, 11.1, 11.7, 12.1], "bonds_at_the_saddle": "H–H 1.38 Å", "log10_prefactor": 14.4}, {"step": "H2* → H2(g)", "times": "3", "rev-vdW-DF2": [0.39, 0.39, 11.3, 11.8, 12.2], "r²SCAN+rVV10": [0.52, 0.52, 9.9, 10.7, 11.2], "optB88-vdW": [0.36, 0.36, 11.6, 12.1, 12.4], "RPBE": [0.22, 0.22, 13.0, 13.1, 13.1], "log10_prefactor": 15.3}]}]}, "competing_reactions": {"fastest_steps_of_each_reactant_and_ligand": {"Co(CO)3(NO)*": [{"step": "Co(CO)3(NO)* → Co(CO)3* + NO*", "values": "as above"}, {"step": "Co(CO)3(NO)* → Co(CO)2(NO)* + CO*", "rev-vdW-DF2": [-0.66, 7.1, 8.2, 8.9], "r²SCAN+rVV10": [-0.7, 0.54, 7.4, 8.4, 9.1], "optB88-vdW": [-0.73, 0.55, 7.3, 8.3, 9.0], "RPBE": [-0.7, 0.67, 6.0, 7.3, 8.2], "bonds_at_the_saddle": "Co–C 2.63 Å", "log10_prefactor": 13.1}, {"step": "Co(CO)3(NO)* → Co(CO)3(NO)(g)", "rev-vdW-DF2": [2.38, 2.38, -6.1, -1.7, 1.3], "r²SCAN+rVV10": [2.78, 2.78, -10.4, -5.3, -1.7], "optB88-vdW": [2.38, 2.38, -6.0, -1.7, 1.3], "RPBE": [0.88, 0.88, 9.9, 11.5, 12.5], "log10_prefactor": 19.2}], "CO*": [{"step": "CO* → CO(g)", "values": "as above"}, {"step": "CO* → C* + O*", "rev-vdW-DF2": [-0.12, 2.06, -9.5, -5.8, -3.2], "r²SCAN+rVV10": [-0.36, 2.14, -10.3, -6.5, -3.8], "optB88-vdW": [-0.15, 2.07, -9.5, -5.8, -3.2], "RPBE": [0.16, 2.39, -13.0, -8.6, -5.6], "bonds_at_the_saddle": "C–O 1.78 Å", "log10_prefactor": 12.4}], "NO*": [{"step": "NO* → N* + O*", "rev-vdW-DF2": [-2.87, 0.26, 9.7, 10.0, 10.3], "r²SCAN+rVV10": [-3.23, 0.23, 10.0, 10.3, 10.6], "optB88-vdW": [-3.03, 0.07, 11.6, 11.7, 11.7], "RPBE": [-2.36, 0.64, 5.6, 6.7, 7.5], "bonds_at_the_saddle": "N–O 1.80 Å", "log10_prefactor": 12.3}, {"step": "NO* → NO(g)", "values": "as above"}]}, "the_precursor_alone": {"about": "One dose and purge of the precursor on the clean face at 400 °C, in rev-vdW-DF2's simulation.", "gases_given_off_less_taken_up_per_nm2": {"CO(g)": 22, "Co(CO)3(NO)(g)": -7.4, "N2(g)": 0.1}, "left_on_each_nm2": {"O*": 7.4, "N*": 7.2, "Co*": 4.5, "Si*": 2.0}, "one_of_its_routes": "Co(CO)3(NO)(g) → Co* + 3 CO(g) + N* + O*", "steps": [{"step": "Co(CO)3(NO)(g) → Co(CO)3(NO)*", "values": "as above"}, {"step": "Co(CO)3(NO)* → Co(CO)3* + NO*", "values": "as above"}, {"step": "Co(CO)3* → Co(CO)2* + CO*", "values": "as above"}, {"step": "Co(CO)2* → Co(CO)* + CO*", "values": "as above"}, {"step": "Co(CO)* → Co* + CO*", "values": "as above"}, {"step": "NO* → N* + O*", "values": "as above"}, {"step": "CO* → CO(g)", "times": "3", "values": "as above"}]}, "by_thermodynamics": {"about": "Each reactant's most favourable overall reaction by itself or with the film, whatever its rate, among the calculated solids and this network's gases, by rev-vdW-DF2's free energy at 300 °C.", "Co(CO)3(NO)": {"reaction": "27/4 CoSi2(s) + Co(CO)3(NO)(g) → 1/4 Si3N4(s) + 31/4 CoSi(s) + 2 SiO2(s) + 3 SiC(s)", "electronic energy, and free energy at 200, 300 and 400 °C with each gas at 1 bar, in eV": {"rev-vdW-DF2": [-16.1, -14.15, -13.77, -13.37], "r²SCAN+rVV10": [-17.57, -15.63, -15.24, -14.85], "optB88-vdW": [-16.54, -14.6, -14.22, -13.82], "RPBE": [-12.98, -11.04, -10.65, -10.26]}, "agreement": "The functionals agree on the sign at 300 °C, where they differ by up to 4.59 eV, or 34% of its mean size."}, "Si2H6": {"reaction": "Si2H6(g) → 2 Si(s) + 3 H2(g)", "electronic energy, and free energy at 200, 300 and 400 °C with each gas at 1 bar, in eV": {"rev-vdW-DF2": [-0.58, -1.56, -1.74, -1.92], "r²SCAN+rVV10": [-0.48, -1.46, -1.64, -1.82], "optB88-vdW": [-0.52, -1.49, -1.67, -1.86], "RPBE": [-0.12, -1.1, -1.28, -1.46]}, "agreement": "The functionals agree on the sign at 300 °C, where they differ by up to 0.46 eV, or 29% of its mean size."}}, "decomposition_in_the_gas": {"method": "Single points in Gaussian bases in our DFT code, on PBE0-D3(BJ) structures, for the single steps that a search with the learned potential OrbMol-v2 found likeliest. Saddles have transition-state theory's rates, and bonds that break without one a ceiling, from rejoining at every collision. The rates are for 10 Pa of the vapour in 100 Pa of N2, and are forward ones alone, so less is lost where the products rejoin. Surfaces, chains and routes of several steps aren't counted, and can be far faster. Against 5 measured rates of silanes' and aluminium alkyls' eliminations at high pressure, the rates were off by a mean factor of 18.1 in ωB97M-V, 19.8 in PBE0-D3(BJ) and 86.0 in r²SCAN-D4. As free-energy barriers, in ωB97M-V, 8 differences between them of over 0.2 eV (0.68 on average) were 29% off, and 100% had the right sign. So ωB97M-V missed our pass mark (tenfold, with differences under 50% off and 85% right in sign). No transition metal's rate was checked, nor the slowing at low pressure. These rates aren't in the simulation.", "Co(CO)3(NO)": {"fastest_at_400_°C": "Co(CO)3(NO) → Co(CO)2(NO) + CO", "doubts": ["Some of these results are doubtful; see the notes after them."], "log10 of a ceiling on the calculated channels' forward rate per second at 200, 300 and 400 °C": {"ωB97M-V": [3.1, 4.5, 5.4], "PBE0-D3(BJ)": [1.3, 3.2, 4.4], "r²SCAN-D4": [-2.5, 0.6, 2.5], "ωB97M(2)": [-10.8, -5.6, -2.1]}, "notes_on_the_results": {"doubts": ["The energy of Co(CO)3(NO) → Co(CO)2(NO) + CO by ωB97M(2) lies 78 kJ/mol outside the other functionals' 125 to 198 (all electronic). Either side may be wrong.", "CCSD(T)'s energy of Co(CO)3(NO) → Co(CO)2(NO) + CO isn't given, as its restricted orbitals can't hold opposed spins."]}}, "Si2H6": {"fastest_at_400_°C": "Si2H6 → SiH4 + SiH2", "doubts": ["Some of these results are doubtful; see the notes after them."], "log10 of the calculated channels' forward rate per second at 200, 300 and 400 °C": {"ωB97M-V": [-7.6, -3.8, -1.2], "PBE0-D3(BJ)": [-9.8, -5.4, -2.5], "r²SCAN-D4": [-9.9, -5.5, -2.6], "ωB97M(2)": [-8.0, -4.1, -1.5], "CCSD(T)": [-8.0, -4.1, -1.5]}, "notes_on_the_results": {"doubts": ["This molecule is one of the check's. At 327 °C and high pressure, ωB97M-V's rate for single molecules is 25 times too fast."]}}}}, "simulated_growth": {"about": "Simulated every 25 °C. Growth is the metal's atoms a nm² in the last cycle, and counts from 0.15. It's unlimited, as in chemical vapour deposition, if it's over 30 or if a dose of the precursor by itself still deposits over a quarter as much after 200 to 1,900 s of it, on the shared steps, which lack any traps or routes that this cycle's add. That deposit may then still be changing, by tenfold or more. What one reactant deposits otherwise is named at about that share, and etching is a net loss of the metal. Such rates assume an endless supply of gas. Self-limited growth needn't be saturated, since the cycle may clear the residues that stop a reactant by itself. A window is where growth is self-limited, the metal's share of the deposit is within 9 at.% of the film's, the precursor doesn't go on depositing with its residues, and no foreign solid is named. One is named only if it's favoured at the end of every dose (in unlimited growth, of the precursor's), among the elements and the incomplete set of compounds, nearly all binary, that were calculated. The face also has to hold over one atom a nm² of each of its foreign elements, even if only in whole ligands, so a solid may be favoured within a window too. Of several, the one that gains most for each of its atoms is named, though another may be more stable. All four functionals put every checked deposition from a halide, a carbonyl or RuO4 too far uphill, by about half of its enthalpy's mean size, so a lack of growth, or etching, may be false even where they agree.", "doubt": "The precursor's carbon has no sink in the model's main runs, so any that stays shuts the face, and limits the growth by assumption. A lack of deposition by the precursor alone, or a window's upper end, is therefore no sign that it's stable. In the other limit, if its carbon can also become graphite with no barrier, which may be too easy, the precursor alone still stops up to 650 °C in rev-vdW-DF2. Other residues, or fragments that don't reach bare C, can still shut the face, so that is no sign of stability either. Near or below the simulated amounts of N* and O*, DFT's layers rebuild the face or react, so their saturation is unsure, and a real face may go on reacting.", "rev-vdW-DF2": {"outcomes": {"50 to 400 °C": "no growth of CoSi2, with solid Si3N4 favoured", "425 to 650 °C": "no growth of CoSi2, with solid SiO2 favoured"}, "°C": [100, 150, 200, 250, 300, 350, 400], "Co in a cycle": [0, 0, 0, 0, 0, 0.02, 0.013], "Si in a cycle": [0.0097, 0, 0, 0, 0, 0.039, 0.027], "Co from the precursor alone, with no sink for its carbon": [0, 0, 0, 0, 0, 0.0084, 0.02], "Co from the precursor alone, if its residues can form solids, and its carbon graphite, with no barrier": [0, 0, 0, 0, 0, 0.0084, 0.02], "still_changing_in_the_last_cycle": "100 and 350 to 450 °C", "earlier_cycles_that_did_grow_where_the_last_doesn't,_if_ten_or_more": {"400 °C": 20}, "C left in broken ligands by its first dose": [0, 0, 0, 0, 0, 0, 0], "at_400_°C_where_the_cycles_give_no_growth": {"left_on_each_nm2": {"O*": 16, "Si*": 15, "N*": 1.2}, "most_limiting_step": "The face is still slowly filling with O, of which the doses remove less than they bring."}}, "r²SCAN+rVV10": {"outcomes": {"50 to 525 °C": "no growth of CoSi2, with solid Si3N4 favoured", "550 to 650 °C": "no growth of CoSi2, with solid SiO2 favoured"}, "°C": [100, 150, 200, 250, 300, 350, 400], "Co in a cycle": [0, 0, 0, 0, 0, 0, 0], "Si in a cycle": [0, 0, 0, 0, 0, 0, 0.0068], "Co from the precursor alone, with no sink for its carbon": [0, 0, 0, 0, 0, 0, 0], "Co from the precursor alone, if its residues can form solids, and its carbon graphite, with no barrier": [0, 0, 0, 0, 0, 0, 0], "still_changing_in_the_last_cycle": "75 and 475 to 600 °C", "C left in broken ligands by its first dose": [0, 0, 0, 0, 0, 0, 0], "at_400_°C_where_the_cycles_give_no_growth": {"left_on_each_nm2": {"Si*": 15, "O*": 8.6, "N*": 7.9}, "most_limiting_step": "The face is still slowly filling with O, of which the doses remove less than they bring."}}, "optB88-vdW": {"outcomes": {"50 to 425 °C": "no growth of CoSi2, with solid Si3N4 favoured", "450 to 650 °C": "no growth of CoSi2, with solid SiO2 favoured"}, "°C": [100, 150, 200, 250, 300, 350, 400], "Co in a cycle": [0, 0, 0, 0, 0, 0.0089, 0.024], "Si in a cycle": [0, 0, 0, 0, 0, 0.018, 0.047], "Co from the precursor alone, with no sink for its carbon": [0, 0, 0, 0, 0, 0, 0.027], "Co from the precursor alone, if its residues can form solids, and its carbon graphite, with no barrier": [0, 0, 0, 0, 0, 0, 0.027], "still_changing_in_the_last_cycle": "375 to 475 °C", "C left in broken ligands by its first dose": [0, 0, 0, 0, 0, 0, 0], "at_400_°C_where_the_cycles_give_no_growth": {"left_on_each_nm2": {"Si*": 15, "O*": 14, "N*": 2.9}, "most_limiting_step": "The face is still slowly filling with O, of which the doses remove less than they bring."}}, "RPBE": {"outcomes": {"50 to 375 °C": "no growth of CoSi2, with solid Si3N4 favoured", "400 to 650 °C": "no growth of CoSi2, with solid SiO2 favoured"}, "°C": [100, 150, 200, 250, 300, 350, 400], "Co in a cycle": [0, 0, 0, 0, 0.018, 0.098, 0.11], "Si in a cycle": [0.0087, 0, 0, 0, 0.037, 0.2, 0.22], "Co from the precursor alone, with no sink for its carbon": [0, 0, 0, 0, 0, 0.048, 0.03], "Co from the precursor alone, if its residues can form solids, and its carbon graphite, with no barrier": [0, 0, 0, 0, 0, 0.048, 0.03], "still_changing_in_the_last_cycle": "100 to 125 and 375 to 650 °C", "earlier_cycles_that_did_grow_where_the_last_doesn't,_if_ten_or_more": {"375 °C": 14, "400 °C": 38}, "C left in broken ligands by its first dose": [0, 0, 0, 0, 0, 0, 0], "at_400_°C_where_the_cycles_give_no_growth": {"left_on_each_nm2": {"Si*": 15, "O*": 9.3, "N*": 0.9}, "most_limiting_step": "Co(CO)3(NO)* → Co(CO)3* + NO*, in the dose and purge of Co(CO)3(NO). Its barrier on the bare face is 0.00 eV. Made ten times faster both ways, it raises the growth a few cycles later from 0.11 to 0.18, the most of 14 tried that pile up no residue. Over the last 20 of 200 more cycles the mean growth is 0.041 with that haste, and 0.026 without."}}, "rev-vdW-DF2, if every adsorbate crowds every other": {"50 °C": "no growth of CoSi2, with solid C favoured", "75 to 400 °C": "no growth of CoSi2, with solid Si3N4 favoured", "425 to 650 °C": "no growth of CoSi2, with solid SiO2 favoured"}}, "one_simulated_cycle": {"about": "Cycle 100 of rev-vdW-DF2's simulation at 400 °C, on each nm². Only the largest amounts are given.", "doses": [{"dose": "Co(CO)3(NO)", "gases_given_off_less_taken_up": {"CO(g)": 0.04, "Co(CO)3(NO)(g)": -0.013}, "left_after_its_purge": {"O*": 16, "Si*": 15, "N*": 1.2}, "change_in_solids": {}}, {"dose": "Si2H6", "gases_given_off_less_taken_up": {"H2(g)": 0.04, "Si2H6(g)": -0.013, "N2(g)": 0.0076}, "left_after_its_purge": {"O*": 16, "Si*": 15, "N*": 1.2}, "change_in_solids": {}}], "atoms_still_piling_up_in_each_cycle": {"O": 0.013}}, "simulated_window_up_to_400_°C": {"rev-vdW-DF2": "none", "r²SCAN+rVV10": "none", "optB88-vdW": "none", "RPBE": "none", "agreement": "No functional has one.", "rev-vdW-DF2, if every adsorbate crowds every other": "none"}}